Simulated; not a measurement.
{"material": "amorphous Al₀.₉Ta₀.₁O₁.₆ on InP", "family": "amorphous insulators on silicon, germanium and other cubic channels", "design": {"channel": "InP", "host": "Al", "guest": "Ta", "share": 0.1, "nitrogen": 0}, "what": "one cell of amorphous Al₀.₉Ta₀.₁O₁.₆", "formula": "Al41Ta5O74", "method": "Quenched from the melt with the learned potential PET-MAD, which also gave the vibrations, and relaxed with its cell in r²SCAN (our DFT code). The gap with vibrations is from one snapshot, so its difference from the gap at rest is noisy. A gap is at Γ. It passes over one filled level for every 20 anions, and up to as many empty ones that are spread over fewer than ten atoms. Our DFT code is version 0.2.0, and VASP is version 6.6.1, in our patched build r10. PET-MAD gives forces in two ways, as the gradient of its energy and by a quicker direct prediction, which needn't agree with it. This cell was quenched with the gradient, and the glasses in the method's own check against measurements with the direct forces. The optical permittivity is from r²SCAN in VASP.", "check_against_measurements": {"summary": "This method failed its check, against internal photoemission from one group on 12 channels and photoemission from seven groups on silicon. Between channels, a change in the insulator's conduction edge over the channel's valence edge was 0.68 eV off (root mean square), where 0.5 was allowed and predicting no change gives 0.70. A change of insulator was 0.69 eV off for electrons, against 0.64, and 0.87 for holes, against 0.92. Without silica, both were about twice as far off as predicting no change. Against internal photoemission, the conduction edges of insulators other than silica lay 0.5 eV too low on silicon, on average, and 0.5 eV too high on germanium. Barriers for holes were 0.7 eV too high on average, and Al₂O₃'s and HfO₂'s on silicon 0.9 to 2.3 eV too high. Nine of the alloy channels weren't compared, SiGe among them. The channel's gap, which the barrier for electrons subtracts, is unchecked, as are the density, the permittivity and the bonds.", "properties": {}}, "caveats": ["By our own rule, a cell is partly crystallised if its cations' strongest Bragg peak is over half a perfect crystal's. Glassy ones have 0.15 to 0.4 of it, and some lie between.", "The hybrid's gaps of these glasses can miss those of real films by about 2 eV either way. Silica's is 9.9 eV against a measured 8.9 (Afanas'ev and Stesmans, 2000)."], "quench_ps": 14.4, "partly_crystallised": false, "density_g_cm3": 3.804, "optical_permittivity_zz": 2.873, "gap_ev": {"r2scan": 4.864, "hse06": 5.946, "dielectric_dependent_pbe0": 7.685, "dielectric_dependent_pbe0_with_vibrations": 7.229}, "cations": {"Al": {"anions_around": 4.415, "median_bond_angstrom": 1.8}, "Ta": {"anions_around": 5.8, "median_bond_angstrom": 2.013}}, "largest_force_left_ev_angstrom": 0.028, "structure_from_learned_potential": {"lattice_angstrom": [[11.232, 0.0, 0.0], [0.0, 11.232, 0.0], [0.0, 0.0, 11.232]], "sites_fractional": [["O", 0.1655, 0.4649, 0.028], ["O", 0.8898, 0.338, 0.9572], ["O", 0.3449, 0.336, 0.3651], ["O", 0.5931, 0.9342, 0.2422], ["Al", 0.9981, 0.4642, 0.3104], ["O", 0.2429, 0.8084, 0.724], ["Al", 0.1434, 0.6014, 0.521], ["O", 0.6334, 0.1806, 0.1985], ["Al", 0.1764, 0.344, 0.1228], ["O", 0.2688, 0.0511, 0.7343], ["O", 0.6207, 0.637, 0.652], ["O", 0.8335, 0.8215, 0.2959], ["Al", 0.6027, 0.1549, 0.8521], ["O", 0.1729, 0.7107, 0.1082], ["Al", 0.5311, 0.5134, 0.0626], ["O", 0.161, 0.4089, 0.5307], ["Al", 0.6985, 0.3446, 0.6922], ["Al", 0.1333, 0.0897, 0.8125], ["Al", 0.1476, 0.0718, 0.0956], ["Al", 0.1222, 0.8722, 0.6329], ["Ta", 0.4595, 0.6328, 0.5377], ["O", 0.7994, 0.0641, 0.3193], ["Al", 0.4181, 0.2837, 0.7165], ["Al", 0.7641, 0.5873, 0.593], ["O", 0.036, 0.9682, 0.1032], ["Al", 0.6342, 0.0687, 0.3237], ["Al", 0.6039, 0.3226, 0.2549], ["O", 0.7748, 0.2159, 0.486], ["Al", 0.1952, 0.3143, 0.4088], ["O", 0.8473, 0.1277, 0.1018], ["O", 0.2968, 0.6375, 0.5071], ["Al", 0.9566, 0.296, 0.8145], ["O", 0.4639, 0.456, 0.9286], ["O", 0.7564, 0.8261, 0.824], ["O", 0.2666, 0.5987, 0.8951], ["O", 0.8794, 0.6117, 0.6873], ["Al", 0.7899, 0.8869, 0.6808], ["Al", 0.5419, 0.9108, 0.5342], ["O", 0.0912, 0.2155, 0.7034], ["O", 0.0432, 0.9829, 0.7227], ["O", 0.6884, 0.4807, 0.0637], ["O", 0.2855, 0.3611, 0.7751], ["Al", 0.1351, 0.6152, 0.9903], ["Al", 0.6091, 0.7624, 0.767], ["O", 0.8634, 0.8377, 0.5551], ["O", 0.8138, 0.0388, 0.6714], ["O", 0.411, 0.602, 0.7067], ["O", 0.4124, 0.9639, 0.5991], ["O", 0.3073, 0.3025, 0.0335], ["O", 0.6344, 0.8727, 0.6531], ["O", 0.1444, 0.5825, 0.6815], ["Al", 0.9017, 0.1745, 0.3913], ["Ta", 0.3197, 0.7199, 0.1792], ["O", 0.6207, 0.819, 0.0363], ["O", 0.1866, 0.9624, 0.5235], ["O", 0.6745, 0.6622, 0.2102], ["O", 0.5733, 0.2765, 0.3998], ["O", 0.9228, 0.3411, 0.3846], ["O", 0.6326, 0.1905, 0.701], ["Ta", 0.4115, 0.9827, 0.1987], ["Al", 0.6933, 0.8131, 0.1879], ["Al", 0.0025, 0.5784, 0.7672], ["Ta", 0.927, 0.752, 0.4305], ["O", 0.0364, 0.4226, 0.7797], ["Al", 0.9499, 0.2067, 0.0245], ["O", 0.3414, 0.8437, 0.2881], ["Al", 0.7425, 0.3908, 0.9508], ["O", 0.2115, 0.1604, 0.4443], ["O", 0.086, 0.2207, 0.0957], ["O", 0.7197, 0.4176, 0.295], ["O", 0.6732, 0.0401, 0.936], ["O", 0.0391, 0.5908, 0.4011], ["O", 0.2203, 0.0837, 0.9522], ["O", 0.5693, 0.6562, 0.8781], ["O", 0.0218, 0.6519, 0.8984], ["O", 0.4473, 0.1848, 0.844], ["Al", 0.3579, 0.164, 0.976], ["Al", 0.4894, 0.7661, 0.9752], ["Al", 0.3022, 0.4372, 0.9272], ["Al", 0.7318, 0.8951, 0.9624], ["O", 0.3894, 0.2054, 0.58], ["O", 0.9154, 0.5227, 0.1964], ["O", 0.8094, 0.633, 0.4495], ["Al", 0.2892, 0.0745, 0.5727], ["Al", 0.7694, 0.3645, 0.4342], ["O", 0.504, 0.517, 0.4327], ["Al", 0.4132, 0.468, 0.3161], ["O", 0.509, 0.7741, 0.4711], ["Al", 0.763, 0.539, 0.1991], ["O", 0.5284, 0.3911, 0.6956], ["O", 0.7005, 0.4477, 0.8141], ["O", 0.3198, 0.5788, 0.2678], ["Al", 0.2681, 0.6523, 0.75], ["Al", 0.7093, 0.1159, 0.5839], ["O", 0.4456, 0.6448, 0.0789], ["Al", 0.4333, 0.2188, 0.4254], ["O", 0.4693, 0.847, 0.8284], ["O", 0.6269, 0.03, 0.4816], ["Ta", 0.9182, 0.9686, 0.2241], ["O", 0.0713, 0.7512, 0.5451], ["O", 0.3874, 0.8527, 0.0708], ["O", 0.8509, 0.2626, 0.7087], ["O", 0.8084, 0.8995, 0.0991], ["Al", 0.0967, 0.0384, 0.4153], ["O", 0.2597, 0.054, 0.1989], ["O", 0.6611, 0.2555, 0.9613], ["O", 0.9825, 0.106, 0.5092], ["Al", 0.1511, 0.3687, 0.6841], ["O", 0.1335, 0.3789, 0.2741], ["Al", 0.9548, 0.1155, 0.6613], ["Al", 0.698, 0.1383, 0.0639], ["O", 0.0151, 0.1112, 0.293], ["O", 0.9963, 0.1534, 0.8839], ["O", 0.4547, 0.0832, 0.0669], ["Al", 0.3585, 0.9177, 0.741], ["O", 0.0234, 0.8996, 0.3526], ["O", 0.4553, 0.0858, 0.3382], ["O", 0.4976, 0.4209, 0.1908], ["O", 0.7351, 0.4348, 0.5671], ["Al", 0.5411, 0.5209, 0.7935]]}, "structure_after_r2scan": {"lattice_angstrom": [[11.495, 0.396, -0.05], [0.396, 10.985, -0.011], [-0.05, -0.011, 11.057]], "sites_fractional": [["O", 0.1536, 0.4754, 0.0186], ["O", 0.9012, 0.3526, 0.9445], ["O", 0.3434, 0.3286, 0.3616], ["O", 0.5862, 0.9365, 0.2649], ["Al", 0.9933, 0.4629, 0.3142], ["O", 0.2513, 0.8112, 0.7228], ["Al", 0.1491, 0.6016, 0.5149], ["O", 0.6425, 0.1638, 0.182], ["Al", 0.1702, 0.352, 0.1161], ["O", 0.2738, 0.0555, 0.7226], ["O", 0.6136, 0.626, 0.6546], ["O", 0.8396, 0.8207, 0.27], ["Al", 0.6033, 0.163, 0.854], ["O", 0.1693, 0.7263, 0.1047], ["Al", 0.5296, 0.5015, 0.0591], ["O", 0.1654, 0.4235, 0.5254], ["Al", 0.7025, 0.3376, 0.69], ["Al", 0.144, 0.1014, 0.804], ["Al", 0.1507, 0.0682, 0.0874], ["Al", 0.1339, 0.8746, 0.6262], ["Ta", 0.4585, 0.624, 0.5361], ["O", 0.8052, 0.0669, 0.3249], ["Al", 0.4149, 0.2911, 0.7163], ["Al", 0.7593, 0.6003, 0.5899], ["O", 0.0364, 0.9737, 0.0924], ["Al", 0.6476, 0.0735, 0.3261], ["Al", 0.6103, 0.3061, 0.2457], ["O", 0.7686, 0.2179, 0.4935], ["Al", 0.1966, 0.3173, 0.4074], ["O", 0.8639, 0.1533, 0.108], ["O", 0.2975, 0.6374, 0.5056], ["Al", 0.9663, 0.3058, 0.7968], ["O", 0.4628, 0.4514, 0.925], ["O", 0.7463, 0.815, 0.8336], ["O", 0.2667, 0.6093, 0.9007], ["O", 0.8598, 0.6721, 0.6864], ["Al", 0.7992, 0.8487, 0.6811], ["Al", 0.5504, 0.9002, 0.5269], ["O", 0.1064, 0.2472, 0.7238], ["O", 0.0587, 0.9861, 0.722], ["O", 0.6854, 0.4755, 0.069], ["O", 0.2862, 0.381, 0.7733], ["Al", 0.1311, 0.6326, 0.9845], ["Al", 0.6079, 0.7584, 0.7711], ["O", 0.8567, 0.8506, 0.5304], ["O", 0.8133, 0.0125, 0.6837], ["O", 0.4118, 0.6037, 0.709], ["O", 0.4235, 0.9526, 0.6005], ["O", 0.3046, 0.3109, 0.0338], ["O", 0.6465, 0.8485, 0.6433], ["O", 0.1471, 0.5846, 0.6843], ["Al", 0.9009, 0.1716, 0.4024], ["Ta", 0.3163, 0.7191, 0.1743], ["O", 0.6271, 0.8103, 0.0529], ["O", 0.199, 0.9533, 0.5114], ["O", 0.6671, 0.6612, 0.2394], ["O", 0.5694, 0.2276, 0.3753], ["O", 0.9267, 0.3412, 0.397], ["O", 0.6402, 0.1868, 0.7023], ["Ta", 0.3977, 0.9803, 0.2224], ["Al", 0.6842, 0.8114, 0.2078], ["Al", 0.9916, 0.6095, 0.7546], ["Ta", 0.9297, 0.7554, 0.4171], ["O", 0.0023, 0.4496, 0.7436], ["Al", 0.9583, 0.2162, 0.0147], ["O", 0.3386, 0.8299, 0.2972], ["Al", 0.7504, 0.389, 0.9508], ["O", 0.1958, 0.1661, 0.4534], ["O", 0.0917, 0.2247, 0.0876], ["O", 0.7121, 0.4036, 0.3033], ["O", 0.6547, 0.0354, 0.9332], ["O", 0.0423, 0.5947, 0.3941], ["O", 0.23, 0.0847, 0.9483], ["O", 0.5709, 0.6506, 0.8841], ["O", 0.022, 0.6792, 0.887], ["O", 0.4493, 0.1925, 0.8501], ["Al", 0.3594, 0.1655, 0.9802], ["Al", 0.4963, 0.7653, 0.9857], ["Al", 0.3031, 0.444, 0.9281], ["Al", 0.7188, 0.8914, 0.9666], ["O", 0.3895, 0.2071, 0.5818], ["O", 0.9005, 0.5141, 0.2018], ["O", 0.8193, 0.6307, 0.4483], ["Al", 0.3015, 0.0669, 0.5544], ["Al", 0.7806, 0.3706, 0.4425], ["O", 0.4981, 0.4978, 0.4309], ["Al", 0.4092, 0.458, 0.3097], ["O", 0.5112, 0.7608, 0.4664], ["Al", 0.7512, 0.5317, 0.2096], ["O", 0.528, 0.3885, 0.6895], ["O", 0.6971, 0.4433, 0.8133], ["O", 0.3118, 0.5695, 0.2559], ["Al", 0.2701, 0.653, 0.7502], ["Al", 0.7145, 0.1011, 0.5878], ["O", 0.4507, 0.6411, 0.0831], ["Al", 0.433, 0.2104, 0.4296], ["O", 0.4755, 0.851, 0.8352], ["O", 0.6321, 0.0228, 0.4835], ["Ta", 0.9227, 0.9789, 0.2145], ["O", 0.0686, 0.7541, 0.5477], ["O", 0.3896, 0.8548, 0.0793], ["O", 0.8557, 0.2482, 0.7085], ["O", 0.7892, 0.9511, 0.0943], ["Al", 0.0984, 0.0398, 0.4164], ["O", 0.2406, 0.0406, 0.2109], ["O", 0.6847, 0.2489, 0.9569], ["O", 0.9799, 0.0961, 0.5218], ["Al", 0.1486, 0.3989, 0.6854], ["O", 0.1291, 0.3802, 0.2713], ["Al", 0.9399, 0.095, 0.6778], ["Al", 0.7255, 0.1166, 0.0581], ["O", 0.0109, 0.1138, 0.2968], ["O", 0.999, 0.1497, 0.8745], ["O", 0.434, 0.0894, 0.0982], ["Al", 0.3638, 0.9179, 0.741], ["O", 0.0226, 0.8961, 0.3452], ["O", 0.4059, 0.0622, 0.3813], ["O", 0.4993, 0.4083, 0.1873], ["O", 0.7474, 0.442, 0.5771], ["Al", 0.5418, 0.5187, 0.7914]]}, "run_times": ["r²SCAN and HSE06 on the channel's crystal in our DFT code (8 atoms): 28 s on 16 vCPUs (AMD EPYC).", "melt and quench of the insulator on the channel with PET-MAD, 10 runs (266 atoms): 840 to 1,699 s each on 16 vCPUs (AMD EPYC, Intel Xeon).", "r²SCAN relaxation of the stack in our DFT code, 10 runs (266 atoms): 179 to 318 s each on 16 vCPUs (AMD EPYC, Intel Xeon).", "melt, quench and vibrations of the glass with PET-MAD, on its energy's gradient, 6 runs (120 atoms): 2,343 to 4,882 s each on 4 vCPUs (AMD EPYC, Intel Xeon).", "r²SCAN relaxation of the glass in our DFT code, 6 runs (120 atoms): 90 to 386 s each on 16 vCPUs (AMD EPYC, Intel Xeon).", "levels of the glass in our DFT code, once with HSE06 and twice with dielectric-dependent PBE0, 6 runs (120 atoms): 142 to 368 s each on 16 vCPUs (AMD EPYC)."]}